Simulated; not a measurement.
{"formula": "C11H13NO2", "space_group": "C2", "property": "refractive index and optical absorption", "method": {"name": "r²SCAN+rVV10 by independent particles, moved to HSE06's gap, without excitons, local fields, phonons or spin–orbit coupling", "program": "dft", "known_error": "In our tests on three crystals of molecules or rare-gas atoms the refractive index was 6 to 9% too high, partly because their relaxed cells are denser than the measured ones."}, "notes": ["Local fields, which are strong in a molecule or a molecular ion, would lower the index most along its bonds, and can halve the birefringence, though they hardly changed a carbonate's.", "The onsets rest on HSE06's gap, which is too narrow in such crystals, and leave out excitons, which lower a real edge and so take back much of that error, or reverse it. In our two tests, that gap lay 0.3 and 0.4 eV above the measured edge of absorption.", "Coordinates of k are in the reciprocal axes of the conventional cell.", "The remaining notes are on the crystal's structure and ground state.", "In a crystal of molecules, the gap in r²SCAN+rVV10 was typically 35 to 45% narrower than by G₀W₀ in our tests."], "values": {"refractive_index_at_long_wavelengths": 1.75, "electronic_permittivity": 3.05, "refractive_index_at_589_nm": 1.79, "refractive_index_at_589_nm_by_polarisation": {"at 25° from a": 1.62, "along b": 1.83, "at 55° from c": 1.9}, "birefringence_at_long_wavelengths": 0.241, "birefringence_at_589_nm": 0.278, "abbe_number": 25, "onset_of_direct_absorption_at_1_per_μm_eV": 4.27, "onset_above_band_gap_eV": 0.15, "onset_of_direct_absorption_at_10_per_μm_eV": 4.33, "direct_absorption_at_589_nm_per_μm": 0, "efficiency_of_an_ideal_solar_cell_0.5_μm_thick_by_direct_absorption_percent": 0.0}, "structure": {"cell": {"a": 14.744, "b": 5.972, "c": 11.757, "beta": 120}, "sites": [["C", "4c", 0.0076, 0, 0.2247], ["C", "4c", 0.0224, 0.8335, 0.3297], ["C", "4c", 0.0371, 0.6488, 0.7014], ["C", "4c", 0.1013, 0.9805, 0.896], ["C", "4c", 0.1074, 0.8784, 0.4642], ["C", "4c", 0.1233, 0.5924, 0.8362], ["C", "4c", 0.1228, 0.739, 0.9422], ["C", "4c", 0.1225, 0.0886, 0.5234], ["C", "4c", 0.1793, 0.7121, 0.5389], ["C", "4c", 0.2033, 0.1217, 0.651], ["C", "4c", 0.2305, 0.4438, 0.2828], ["H", "4c", 0.0248, 0.5343, 0.6227], ["H", "4c", 0.0171, 0.1717, 0.2627], ["H", "4c", 0.0624, 0.682, 0.9638], ["H", "4c", 0.0702, 0.2252, 0.4691], ["H", "4c", 0.0862, 0.0677, 0.0468], ["H", "4c", 0.1183, 0.4163, 0.8577], ["H", "4c", 0.1474, 0.0533, 0.2475], ["H", "4c", 0.1576, 0.0295, 0.8652], ["H", "4c", 0.1658, 0.4613, 0.1829], ["H", "4c", 0.1747, 0.5482, 0.4961], ["H", "4c", 0.199, 0.6109, 0.8401], ["H", "4c", 0.1983, 0.7288, 0.0329], ["H", "4c", 0.2163, 0.2831, 0.6989], ["O", "4c", 0.0847, 0.9613, 0.1874], ["O", "4c", 0.1137, 0.1344, 0.9941], ["N", "4c", 0.2423, 0.2429, 0.3386]], "relaxed_in": "r²SCAN+rVV10", "starting_structure": "a measured one from the Crystallography Open Database"}, "ground_state": {"method": "r²SCAN+rVV10", "program": "dft", "energy_above_hull_meV_per_atom": 185, "magnetic_order": "none"}, "notes_on_the_results": {"notes": ["Every transition is moved up by 0.90 eV, which makes the least direct gap 4.27 eV, as in HSE06. The band gap in HSE06 is 4.11 eV, and without phonons nothing is absorbed between the two.", "The transition across r²SCAN+rVV10's least direct gap, at the zone-boundary point k = (0, 0, 0.5), is weak: its Kane energy 2|p|²/m is 0.21 eV, as a mean over polarisations. The first transition at that point whose mean Kane energy is 1 eV or more lies 0.67 eV higher. But absorption is strong just above that gap, so the transition across the least direct gap doesn't describe the edge.", "Some polarisation reaches 1 per μm at 4.27 eV, and at 4.41 eV all of them do, a spread of 0.15 eV. The first polarisation lies along b and the last at 30° from c, 90° apart.", "Up to 11 eV, the mean ε₂, smoothed by 0.1 eV, has peaks of 2.7 at 4.9 eV, 3.9 at 6.4 eV and 1.1 at 7.6 eV.", "The remaining notes are on the crystal's structure and ground state.", "Its volume ends 8% smaller than in the measured structure from which it began. The calculation leaves out thermal and zero-point expansion."]}, "run_times": {"this_property": ["HSE06 single point with band energies (54 atoms, 15 k-points, bands at 6 k-points): 34 s on 16 vCPUs (AMD EPYC).", "r²SCAN+rVV10 single point with independent-particle optics (54 atoms, 50 k-points, 192 bands, k·p interpolation between the k-points): 51 s on 16 vCPUs (AMD EPYC).", "r²SCAN+rVV10 single point with independent-particle optics (54 atoms, 50 k-points, 1 k-point for the optics, 73 empty bands): 33 s on 16 vCPUs (AMD EPYC).", "Together these used 31 vCPU-minutes."]}}